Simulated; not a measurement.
{"formula": "LaNiAuAl5", "space_group": "Imm2", "property": "optical response and colour of a metal", "method": {"name": "r²SCAN", "program": "dft", "known_error": "In our tests on 21 metals, its reflectance near 633 nm missed the measured one by 4 percentage points in the median, but by 19 to 28 in copper, TiN and AuAl₂, and in an earlier test by 38 in VN."}, "notes": ["The spectrum is that of independent particles, without local fields or spin–orbit coupling. The free electrons' damping isn't calculated, but taken as 0.1 eV. The transitions between bands are smeared by 0.1 eV, and their lifetimes, which would smooth peaks and dips, are left out.", "A reflectance is a flat surface's at normal incidence, and the colour is that of its mirror reflection in daylight. They and ε are means over polarisations. The film is free-standing and has that mean ε, and the sunlight is AM1.5G. The sphere is far smaller than the wavelength, and a value for a range is a mean over photon energy.", "r²SCAN misplaces the f levels of La, so the transitions from or to them are unreliable.", "The lowest plasmon is taken as the first energy at which ε₁ rises through zero with an ε₂ under 2, or under 5 if that zero is sharp. The strongest peak of energy loss can lie far higher. Over 8 eV ε₁ often grazes zero, so the plasmon can be many eV wide, and another zero could have counted. Its energy hasn't been tested against measurement."], "values": {"unscreened_plasma_energy_of_free_electrons_eV": 4.66, "least_unscreened_plasma_energy_over_polarisations_eV": 4.35, "polarisation_of_plasmon_and_onset": "along a", "lowest_plasmon_eV": 14.67, "interband_onset_eV": null, "reflectance_percent": {"450 nm": 59, "550 nm": 61, "633 nm": 58, "650 nm": 58}, "permittivity_at_633_nm": {"ε1": 3.9, "ε2": 29}, "interband_ε2": {"0.5 eV": 27, "0.75 eV": 21, "1 eV": 23, "1.25 eV": 25, "1.5 eV": 26, "2 eV": 29, "3 eV": 17, "5 eV": 7.6}, "colour_CIELAB": {"L*": 82, "a*": -2, "b*": 1, "C*": 2}, "sunlight_absorbed_by_an_opaque_piece_percent": 42, "daylight_through_a_10_nm_film_percent": 15, "width_of_hyperbolic_range_eV": 0.0, "absorption_of_a_small_sphere_in_water_um2_per_um3": {"400 to 700 nm": 12, "700 to 1350 nm": 4.6}, "mean_interband_ε2_from_800_to_2500_nm": 23}, "structure": {"cell": {"a": 4.093, "b": 7.239, "c": 9.805}, "sites": [["La", "2a", 0, 0, 0], ["Ni", "2b", 0, 0.5, 0.2473], ["Au", "2b", 0, 0.5, 0.7638], ["Al", "2b", 0, 0.5, 0.0159], ["Al", "4d", 0, 0.1786, 0.6625], ["Al", "4d", 0, 0.199, 0.3556]], "relaxed_in": "r²SCAN", "starting_structure": "a calculated one from the Open Quantum Materials Database"}, "ground_state": {"method": "r²SCAN", "program": "dft", "energy_above_hull_meV_per_atom": 56, "magnetic_order": "none"}, "notes_on_the_results": {"notes": ["The free electrons' plasma energy is 4.66 eV (5.0 along a, 4.3 along b and 4.6 along c). The plasmon is given for light polarised along a, where the crystal conducts best. That polarisation's ε₁ first rises through zero at 1.18 eV, but with an ε₂ of 19 that is too damped to count as a plasmon. The lowest zero that is sharp, or has little loss, is the plasmon at 14.67 eV.", "Up to 8 eV, the mean ε₂ of the transitions between bands has a local peak of 30 at 1.9 eV. For light polarised along a, the ε₂ of the transitions between bands is already over 1 at 0.3 eV, the lowest energy that is looked at, so no onset is given. A clear window, in which it stays under 1 just above the plasmon, is looked for only where the plasmon lies under 5 eV.", "At 633 nm, depending on the polarisation, it reflects 54% along a, 60% along b and 59% along c, a contrast of 6 points.", "The absorption of a small sphere of it in water has no strong, clear peak between 0.5 and 5 eV, but rises to 66 μm² per μm³ by 5 eV. The sphere's plasmon needs ε₁ near −3.5 and a small ε₂.", "From 0.79 eV to 1.17 eV, ε₁ is negative for one polarisation and positive for another, and that is the widest of several such stretches. But to count as hyperbolic it has to be larger in size than ε₂ in both, and no such range is 0.05 eV wide. Within that stretch it comes nearest at 0.92 eV, where ε is −14 + 26i along a, 11 + 21i along b and 3.6 + 28i along c."]}, "run_times": {"this_property": ["r²SCAN single point with independent-particle optics (8 atoms, 432 k-points, 216-point k-mesh for the optics, 93 bands, k·p interpolation between the k-points): 96 s on 4 vCPUs (AMD EPYC)."]}}